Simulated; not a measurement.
{"title": "Y dissolved in TiSi", "series": ["Guests in TiSi, on the Si site", "Guests in TiSi, on the Ti site", "Y in silicides, on a metal's site", "Y in silicides, on a non-metal's site"], "method": "Plane-wave PAW DFT in our DFT code, in a neutral periodic cell of the ideal crystal, of fixed size, at 0 K, with no zero-point energy or spin–orbit coupling. The learned potential PET-MAD-S 1.6 proposed starting structures, and gives none of the values. r²SCAN relaxed them with quicker settings: a 2×2×2 k-mesh, a smearing of 0.2 eV, coarser grids, larger cores for a host's late metals, and plane waves that fade out around 390 eV. r²SCAN's energies are single points at those structures, on a 6×6×5 mesh (interpolated from a coarser one) with that cutoff at 390 eV and a search for lower electronic and magnetic states, and are extrapolated from a smearing of 0.1 eV to none. PBEsol, RPBE and optB86b-vdW gave single points on the coarse mesh, with spin only where r²SCAN has moments and with those structures stretched to each one's own lattice, and take r²SCAN's correction for the mesh.", "definitions": "A solution energy is that of putting one guest atom in the crystal, and is positive where that costs energy. The guest comes from hexagonal close-packed Y. A removed host atom goes to a reservoir at either of two limits. Each is where the host meets that pure element (hexagonal close-packed Ti; diamond-cubic Si) or, if that comes first, where the other element's vacancies cost nothing. Each method has its own limits, which are named as in r²SCAN. These are outer bounds, which ignore antisites, the host's other compounds and any that the guest would form. A relaxation volume is by how much the defect would swell the crystal at a fixed shape (which the bulk modulus also assumes), from the cell's pressure. The strain energy is roughly what that swelling would take off the solution energy, and hasn't been taken off. A route's highest saddle includes the making of any vacancy, and so is its activation energy in equilibrium, along its easiest direction. Routes and sites that aren't listed aren't compared, and may be lower.", "known_errors": "These solution energies haven't been checked against measurements. In compounds, activation energies were on average 51% off the measured ones, and 9 of 10 were too high. That misses our mark for the values. In tests, a final mesh 1.6 times as dense moved 9 solution energies by 0.03 eV on average (0.9% of their size, and 0.06 eV at most). Cells of twice the size moved 15 solution energies by 0.05 eV on average (1.4% of their size, and 0.19 eV at most). VASP in our DFT code's place moved 9 solution energies by 0.01 eV on average (0.3% of their size, and 0.03 eV at most).", "host": {"name": "TiSi", "structure": "FeB type", "space_group": "Pnma (62)", "r²SCAN lattice constants, Å": [6.507, 3.631, 4.99], "r²SCAN bulk modulus, GPa": 155, "supercell": "96 sites, at least 11.91 Å from their images", "formation energy, eV per atom": {"r²SCAN": -0.81, "PBEsol": -0.85, "RPBE": -0.74, "optB86b-vdW": -0.77}, "r²SCAN mean Bader charges, e": {"Ti": 1.26, "Si": -1.26}, "r²SCAN chemical potentials, in eV from the pure elements'": {"Ti-rich": {"Ti": 0.0, "Si": -1.61}, "Si-rich": {"Ti": -1.61, "Si": 0.0}}}, "sites": {"on the Ti site": {"solution energy, eV": {"against pure Ti": {"r²SCAN": 1.21, "PBEsol": 1.11, "RPBE": 1.03, "optB86b-vdW": 1.0}, "Ti-rich": {"r²SCAN": 1.21, "PBEsol": 1.11, "RPBE": 1.03, "optB86b-vdW": 1.0}, "Si-rich": {"r²SCAN": -0.4, "PBEsol": -0.6, "RPBE": -0.45, "optB86b-vdW": -0.54}}, "agreement": "r²SCAN, PBEsol, RPBE and optB86b-vdW put its value against pure Ti from 1.00 to 1.21 eV, a spread of 17% of r²SCAN's value.", "in r²SCAN": {"guest's nearest atoms' distances, Å": {"Si": [2.67, 2.68, 2.68, 2.69, 2.69, 2.81, 2.84], "Ti": [3.21, 3.21, 3.25, 3.25, 3.26, 3.27]}, "guest's Bader charge, e": 1.39, "guest's Bader volume, Å³": 13.4, "guest's moment, μB": 0.0, "relaxation volume, Å³": 13.1, "those distances in the perfect crystal, Å": {"Si": [2.56, 2.57, 2.57, 2.57, 2.57, 2.72, 2.76], "Ti": [3.19, 3.19, 3.23, 3.23, 3.23, 3.23]}, "guest's distance from the site, Å": 0.03, "largest move of a host atom, Å": 0.13, "strain energy of the fixed cell, eV": 0.06, "atoms around the guest (x y z from it, Å)": "Si -0.89 0.00 -2.52; Si -1.50 -1.87 1.20; Si -1.50 1.87 1.20; Si 1.94 1.86 0.10; Si 1.94 -1.86 0.10; Si -0.88 0.00 2.66; Si 2.49 0.00 -1.37; Ti -2.30 -1.83 -1.28; Ti -2.30 1.84 -1.28; Ti 1.01 -1.82 -2.50; Ti 1.01 1.82 -2.50; Ti 0.97 1.83 2.52; Ti 0.97 -1.83 2.52"}}, "on the Si site": {"solution energy, eV": {"against pure Si": {"r²SCAN": 4.75, "PBEsol": 4.6, "RPBE": 4.5, "optB86b-vdW": 4.4}, "Ti-rich": {"r²SCAN": 3.14, "PBEsol": 2.89, "RPBE": 3.02, "optB86b-vdW": 2.85}, "Si-rich": {"r²SCAN": 4.75, "PBEsol": 4.6, "RPBE": 4.5, "optB86b-vdW": 4.4}}, "agreement": "r²SCAN, PBEsol, RPBE and optB86b-vdW put its value against pure Si from 4.40 to 4.75 eV, a spread of 7% of r²SCAN's value.", "in r²SCAN": {"guest's nearest atoms' distances, Å": {"Ti": [2.52, 2.61, 2.62, 2.92, 2.92, 3.05], "Si": [2.77, 2.77, 3.01]}, "guest's Bader charge, e": 0.91, "guest's Bader volume, Å³": 15.7, "guest's moment, μB": 0.0, "relaxation volume, Å³": 15.0, "those distances in the perfect crystal, Å": {"Si": [2.39, 2.39], "Ti": [2.56, 2.57, 2.57, 2.57, 2.57, 2.72, 2.76]}, "guest's distance from the site, Å": 0.68, "largest move of a host atom, Å": 0.5, "strain energy of the fixed cell, eV": 0.08, "atoms around the guest (x y z from it, Å)": "Ti 1.32 0.00 -2.14; Ti -1.44 -2.13 -0.48; Ti -1.44 2.13 -0.48; Si -0.41 -1.80 2.07; Si -0.41 1.80 2.07; Ti 2.06 -1.92 0.79; Ti 2.05 1.92 0.79; Si -2.99 0.00 -0.37; Ti -2.26 0.00 2.04; Si 3.35 0.00 -0.39; Ti 1.00 0.00 3.22; Si -0.42 -1.80 -2.87; Si -0.42 1.80 -2.87"}}}, "compared": {"Ti-rich": {"lowest of these sites": {"r²SCAN": "Ti site", "PBEsol": "Ti site", "RPBE": "Ti site", "optB86b-vdW": "Ti site"}, "each route's highest saddle over the guest on its lowest site, eV": {"by Ti vacancies": {"r²SCAN": 6.65, "PBEsol": 6.71, "RPBE": 6.12, "optB86b-vdW": 6.42}}}, "Si-rich": {"lowest of these sites": {"r²SCAN": "Ti site", "PBEsol": "Ti site", "RPBE": "Ti site", "optB86b-vdW": "Ti site"}, "each route's highest saddle over the guest on its lowest site, eV": {"by Ti vacancies": {"r²SCAN": 5.04, "PBEsol": 5.0, "RPBE": 4.64, "optB86b-vdW": 4.87}}}}, "run_times": ["r²SCAN relaxation of the perfect supercell, in our DFT code (96 atoms): 67 s on 16 vCPUs (AMD EPYC).", "r²SCAN single points at the full cutoff, on the fine mesh with a search for lower electronic states, and on the coarse mesh, in our DFT code, 3 runs (96 atoms): 22 to 37 s each on one H100.", "single points in PBEsol, RPBE, optB86b-vdW, in our DFT code, 3 runs (96 atoms): 10 to 15 s each on one H100.", "relaxations of a reference crystal or molecule in each functional, in our DFT code, 8 runs (2 to 8 atoms): 5 to 53 s each on 8 vCPUs (AMD EPYC, Intel Xeon).", "a search for single sites' forms with the learned potential PET-MAD-S 1.6, which only proposes structures, 2 runs (96 atoms): 81 to 82 s each on 4 vCPUs (AMD EPYC).", "r²SCAN relaxations of one site, in our DFT code, 2 runs (96 atoms): 58 to 79 s each on 8 vCPUs (AMD EPYC 9755)."]}